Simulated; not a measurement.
{"formula": "CoGeAsO6", "space_group": "C2/c", "property": "altermagnetism and spin splitting", "method": {"name": "r²SCAN+U (U = 2.3 eV on Co)", "program": "dft", "known_error": "Its classing of a given order agreed with a second analysis for all 137 antiferromagnets in our tests, and r²SCAN overstated the largest splitting by 40% in the one metal that we set against photoemission (Yang et al., arXiv:2405.12575)."}, "notes": ["These values belong to the calculated collinear order, which may well not be the real one, and another order would have others.", "In the calculated order, spins are opposed in all of the Co–Co pairs at 4.33 Å and in none at 4.78 Å. The real crystal's pattern can be another.", "The remaining notes are on the crystal's structure and ground state.", "The crystal's structure is within 0.1 Å of space group P-31c.", "In our tests on oxides, the gap in r²SCAN with a U missed measured ones by 0.5 eV on average, and was about as often too wide as too narrow.", "r²SCAN+U can choose the wrong magnetic order, or give one to a crystal that really has none.", "With a U, an order of the d orbitals can distort a crystal far more than it really does."], "structure": {"cell": {"a": 4.775, "b": 8.328, "c": 8.666, "beta": 90.14}, "sites": [["Co", "4a", 0, 0, 0], ["Ge", "4e", 0, 0.3333, 0.25], ["As", "4e", 0, 0.6663, 0.25], ["O", "8f", 0.15, 0.4964, 0.8666], ["O", "8f", 0.1691, 0.1776, 0.8664], ["O", "8f", 0.1823, 0.1736, 0.3661]], "relaxed_in": "r²SCAN+U (U = 2.3 eV on Co)", "starting_structure": "a calculated one from the Alexandria database"}, "values": {"is_altermagnet": true, "largest_spin_moment_within_a_sphere_μB": 3.07, "wave_type": "d", "mean_splitting_in_the_top_1_eV_of_filled_states_eV": 0.036, "mean_splitting_in_the_bottom_1_eV_of_empty_states_eV": 0.035, "largest_splitting_in_those_filled_states_eV": 0.196, "is_clearly_below_other_sorts_of_order": null, "best_other_order_less_best_altermagnet_meV_per_magnetic_atom": 11}, "ground_state": {"method": "r²SCAN+U", "program": "dft", "energy_above_hull_meV_per_atom": 79, "magnetic_order": "antiferromagnetic", "kind_of_order_is_decided_in_this_method": false}, "notes_on_the_results": {"notes": ["It is an altermagnet, of d-wave type. No translation or inversion takes one spin's atoms to the other's, but a twofold rotation does. So the two spins' bands are split, with a sign that changes across two surfaces through Γ. Of the orders that were searched, the best that isn't an altermagnet lies 11 meV per Co higher. That compares the best order of each sort on the structure and k-points of the search's rougher runs, and so leaves out what each gains by relaxing. An order that alternates from cell to cell is no altermagnet. For each of the 5 distinct ways to double the cell, the one that is most like this order was also run, with no atom moved from this order's own relaxed structure. The lowest of those, which alternates across the (001) planes, lies 13 meV per Co higher. The energy that is given for the best other order counts the lowest of the doubled cells too.", "The splittings leave out spin–orbit coupling, and are between each band and the same band of the other spin at its k-point. A mean splitting is over a mesh of 1,009 k-points that is skewed to keep off the planes where symmetry allows no splitting. The largest splitting found in the top 1 eV of the filled states is 0.20 eV, between −1.07 and −0.88 eV from the valence top, at a point near k = (0.35, 0.37, −0.16). Bands are paired in order of energy, which understates a splitting where they cross. Here k is in the reciprocal axes of the conventional cell.", "Its class and wave type belong to the distorted crystal, and can be others in space group P-31c, with which the relaxation began.", "The remaining notes are on the crystal's structure and ground state.", "The crystal's relaxation began in space group P-31c with 18 atoms in the primitive cell, and didn't keep that symmetry.", "Another structure of this formula, one from our own calculations in space group P4_2nm, lies 65 meV per atom below the crystal."]}, "run_times": {"this_property": ["r²SCAN+U single point with band energies (18 atoms, 256 k-points, bands at 504 k-points, spin-polarised): 49 s on 16 vCPUs (AMD EPYC).", "r²SCAN+U single point, 6 runs (spin-polarised): from 18 s (18 atoms, 144 k-points) to 55 s (36 atoms, 72 k-points) on 16 vCPUs (AMD EPYC), summing to 3.2 min.", "Together these used 65 vCPU-minutes."]}}